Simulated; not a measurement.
{"formula": "KBiS2", "space_group": "R-3m", "property": "refractive index and optical absorption", "method": {"name": "r²SCAN with spin–orbit coupling, by independent particles, with the shift that would give HSE06's gap without the coupling, and without excitons, local fields or phonons", "program": "dft", "known_error": "In our tests it missed 15 measured gaps of compounds of Tl, Pb or Bi by 0.4 eV on average, mostly too low, and eight refractive indices were 4% too high."}, "notes": ["Each transition is smeared by 0.1 eV, which limits how well an onset is placed.", "The remaining notes are on the crystal's structure and ground state.", "Without spin–orbit coupling, the gap in r²SCAN+rVV10 of a compound of Pb, Bi or Po can be far wider than the real one, as it is in PbTe and Bi₂Te₃.", "With spin–orbit coupling a gap in r²SCAN+rVV10 is usually too narrow, so it needn't be nearer the real one than the gap without."], "caution": "Some of these results are doubtful; see the notes after them.", "values": {"refractive_index_at_long_wavelengths": 2.86, "electronic_permittivity": 8.16, "refractive_index_at_589_nm": 3.57, "refractive_index_at_589_nm_by_polarisation": {"across c": 3.79, "along c": 3.08}, "birefringence_at_long_wavelengths": 0.309, "birefringence_at_589_nm": 0.706, "abbe_number": null, "onset_of_direct_absorption_at_1_per_μm_eV": 1.94, "onset_above_band_gap_eV": 0.37, "onset_of_direct_absorption_at_10_per_μm_eV": 2.25, "direct_absorption_at_589_nm_per_μm": 3.7, "efficiency_of_an_ideal_solar_cell_0.5_μm_thick_by_direct_absorption_percent": 18.8}, "structure": {"cell": {"a": 4.105, "c": 22.032}, "sites": [["K", "3a", 0, 0, 0], ["Bi", "3b", 0, 0, 0.5], ["S", "6c", 0, 0, 0.2382]], "relaxed_in": "r²SCAN+rVV10", "starting_structure": "a measured one from the Crystallography Open Database"}, "measured": ["The measured optical gap is 1.55 eV, at room temperature, by diffuse reflectance, on a powder, taken here to be of the form with space group R-3m (McClain et al., Chemical Science, 2021).", "A measured optical gap includes the effect of vibrations, which usually narrow it, by as much as 1 eV in the widest gaps. The exciton's binding lowers it too, and only some calculations include that. It can lie above a calculated one where the gap is indirect or forbidden, or where it is read from a Tauc plot, which depends on the kind of transition that is assumed."], "ground_state": {"method": "r²SCAN+rVV10", "program": "dft", "energy_above_hull_meV_per_atom": 0, "magnetic_order": "none"}, "notes_on_the_results": {"notes": ["Every transition is moved up by 0.35 eV, which without the coupling would make the least direct gap 2.46 eV, as in HSE06. The coupling narrows r²SCAN's least direct gap by 0.58 eV, to 1.53 eV, which the shift makes 1.88 eV. It narrows r²SCAN's band gap by 0.57 eV, and the same change turns the 2.14 eV in HSE06 into 1.57 eV.", "The absorption at 589 nm is rough: near that height above the edge, a sum on this k-mesh without the coupling is up to 30% off the converged absorption. The absorption that is given below without the coupling is the converged one.", "The polarisations' onsets lie close together: their spread, from where one reaches 1 per μm to where all do, is 0.01 eV.", "Up to 9 eV, the mean ε₂, smoothed, has peaks of 12 at 3.7 eV, 10 at 4.5 eV, 11 at 5.6 eV and 3.0 at 8.0 eV.", "Light of 589 nm lies above the direct gap, so the index there is the real part of a complex one, which we haven't tested and which can change fast with the wavelength. The mean index rises by 0.2118 from 656 to 486 nm, for an Abbe number of 12.2, which doesn't count, since the crystal absorbs at or near those wavelengths.", "Sunlight (AM1.5G) offers 26.5 mA/cm² above the band gap of 1.57 eV, of which a film 500 nm thick on a mirror, with no reflection at its front, absorbs 16.2 by direct transitions. With only the radiative loss of a perfect absorber with that gap, a film's efficiency would be 18.8%. With so indirect a gap a real film also absorbs with a phonon's help, as silicon does, and could be far more efficient.", "Without the coupling, by the same functional and shift, absorption would reach 1 per μm at 2.68 eV, which is 0.54 eV above its band gap of 2.14 eV; the spread between polarisations would be 0.25 eV; the index at 589 nm would be 3.02; a film's efficiency would be 8.1%.", "The remaining notes are on the crystal's structure and ground state.", "Learned potentials relaxed some other structures of this formula and put them higher, and DFT didn't calculate them, so one may still be lower."]}, "run_times": {"this_property": ["r²SCAN single point, 2 runs (4 atoms): 4 s (100 k-points) and 6 s (392 k-points) on 4 vCPUs (AMD EPYC).", "r²SCAN single point with band energies, 4 runs (4 atoms, 100 k-points): from 4 s (bands at 15 k-points) to 7 s (bands at 69 k-points) on 4 vCPUs (AMD EPYC), summing to 22 s.", "HSE06 single point with band energies (4 atoms, 100 k-points, bands at 5 k-points): 8 s on 16 vCPUs (AMD EPYC).", "r²SCAN+SOC single point with band energies (4 atoms, 100 k-points, with a search for the band edges over many further k-points): 6 s on 16 vCPUs (AMD EPYC).", "r²SCAN+SOC single point with independent-particle optics (4 atoms, 256 k-points, 32,000-point k-mesh for the optics, 40 empty bands): 16 min on 16 vCPUs (AMD EPYC).", "r²SCAN single point with independent-particle optics (4 atoms, 256 k-points, 32,000-point k-mesh for the optics, 20 empty bands): 83 s on 16 vCPUs (AMD EPYC).", "r²SCAN single point with independent-particle optics (4 atoms, 196 k-points, 20 empty bands): 33 s on 4 vCPUs (AMD EPYC).", "Together these used 4.8 vCPU-hours."]}}